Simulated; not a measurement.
{"formula": "NaAg2TcCl8", "space_group": "P2/m", "property": "Bader charges", "method": {"name": "r²SCAN+rVV10, with Bader's analysis of the density", "program": "our DFT code", "known_error": "In our tests on over 100 crystals, our DFT code's and VASP's mean charges of an element differed by 0.01 e in the median, and by about 0.3 e at most, in perchlorates, where our DFT code's match a calculation with all the electrons."}, "notes": ["Sites are numbered by element in the order of the structure's list, and are given only where an element's atoms differ by 0.05 e or more.", "A Bader charge is not an oxidation state: in a salt it's usually smaller, and in an alloy it also counts how the atoms share the space.", "Our own script averages the atoms' charges, and gives any maximum of the density on a bond between two like atoms of a non-metal or metalloid to those atoms.", "Electrons between the atoms, as in an electride, count as an atom's unless the density has a maximum there.", "The remaining notes are on the crystal's structure and ground state.", "Without a U, r²SCAN+rVV10 can turn an insulating oxide or halide with moments into a metal.", "r²SCAN+rVV10 can give a metal moments that are too large, or that the real one lacks, and can choose the wrong order."], "structure": {"cell": {"a": 6.152, "b": 7.607, "c": 6.642, "beta": 114.67}, "sites": [["Na", "1a", 0, 0, 0], ["Ag", "2k", 0, 0.228, 0.5], ["Tc", "1b", 0, 0.5, 0], ["Cl", "2m", 0.2654, 0, 0.7569], ["Cl", "2n", 0.2106, 0.5, 0.7697], ["Cl", "4o", 0.2606, 0.2841, 0.2286]], "relaxed_in": "r²SCAN+rVV10", "starting_structure": "a calculated one from the Alexandria database"}, "values": {"mean_charges_e": {"Na": 0.88, "Ag": 0.73, "Tc": 1.72, "Cl": -0.51}, "charges_of_unlike_sites_e": {"Cl1": -0.5, "Cl2": -0.46, "Cl3": -0.54}, "mean_basin_volumes_Å3": {"Na": 8.8, "Ag": 18.4, "Tc": 12.3, "Cl": 27.9}}, "ground_state": {"method": "r²SCAN+rVV10", "program": "our DFT code", "energy_above_hull_meV_per_atom": 29, "magnetic_order": "antiferromagnetic"}, "notes_on_the_results": {"notes": ["The remaining notes are on the crystal's structure and ground state.", "The ground state's Fermi level lies about 0.2 eV below a gap of about 0.9 eV, with 2 holes between them for every 24 atoms."]}, "run_times": {"this_property": ["Our DFT code, r²SCAN+rVV10 single point with Bader charges (24 atoms, 192 k-points, spin-polarised): 55 s on 16 vCPUs (AMD EPYC)."]}}